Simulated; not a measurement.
{"formula": "PtInGa", "space_group": "P-62m", "property": "optical response and colour of a metal", "method": {"name": "r²SCAN", "program": "dft", "known_error": "In our tests on 21 metals, its reflectance near 633 nm missed the measured one by 4 percentage points in the median, but by 19 to 28 in copper, TiN and AuAl₂, and in an earlier test by 38 in VN."}, "notes": ["The spectrum is that of independent particles, without local fields or spin–orbit coupling. The free electrons' damping isn't calculated, but taken as 0.1 eV. The transitions between bands are smeared by 0.1 eV, and their lifetimes, which would smooth peaks and dips, are left out.", "A reflectance is a flat surface's at normal incidence, and the colour is that of its mirror reflection in daylight. They and ε are means over polarisations. The film is free-standing and has that mean ε, and the sunlight is AM1.5G. The sphere is far smaller than the wavelength, and a value for a range is a mean over photon energy. The dip is the lowest clear local minimum from 390 to 750 nm, and its place is only rough.", "The lowest plasmon is taken as the first energy at which ε₁ rises through zero with an ε₂ under 2, or under 5 if that zero is sharp. The strongest peak of energy loss can lie far higher. Over 8 eV ε₁ often grazes zero, so the plasmon can be many eV wide, and another zero could have counted. Its energy hasn't been tested against measurement."], "structure": {"cell": {"a": 7.028, "c": 3.789}, "sites": [["Pt", "1a", 0, 0, 0], ["Pt", "2d", "1/3", "2/3", 0.5], ["In", "3f", 0.3948, 0, 0], ["Ga", "3g", 0.7385, 0, 0.5]], "relaxed_in": "r²SCAN", "starting_structure": "a calculated one from the Alexandria database"}, "values": {"unscreened_plasma_energy_of_free_electrons_eV": 5.76, "least_unscreened_plasma_energy_over_polarisations_eV": 5.61, "polarisation_of_plasmon_and_onset": "none, as they are those of the mean ε", "lowest_plasmon_eV": 14.02, "interband_onset_eV": null, "reflectance_percent": {"450 nm": 52, "550 nm": 72, "633 nm": 75, "650 nm": 75}, "permittivity_at_633_nm": {"ε1": -16, "ε2": 16}, "dip_in_reflectance": {"wavelength_nm": 440, "reflectance_percent": 52}, "interband_ε2": {"0.5 eV": 171, "0.75 eV": 83, "1 eV": 52, "1.25 eV": 34, "1.5 eV": 24, "2 eV": 16, "3 eV": 12, "5 eV": 7.5}, "plasmonic_quality_−ε1/ε2_at_633_nm": 1.0, "colour_CIELAB": {"L*": 88, "a*": -2, "b*": 15, "C*": 16}, "sunlight_absorbed_by_an_opaque_piece_percent": 25, "daylight_through_a_10_nm_film_percent": 28, "width_of_hyperbolic_range_eV": 0.0, "absorption_of_a_small_sphere_in_water_um2_per_um3": {"400 to 700 nm": 19, "700 to 1350 nm": 2.5}, "mean_interband_ε2_from_800_to_2500_nm": 63}, "ground_state": {"method": "r²SCAN", "program": "dft", "energy_above_hull_meV_per_atom": 121, "magnetic_order": "none"}, "notes_on_the_results": {"notes": ["The free electrons' plasma energy is 5.76 eV (5.8 across c and 5.6 along c). With the transitions between bands, the lowest plasmon lies at 14.02 eV, where the mean ε₁ rises through zero and ε₂, with the free electrons' part, is 1.0.", "Up to 8 eV, the mean ε₂ of the transitions between bands has a local peak of 11 at 3.0 eV. It is already over 1 at 0.3 eV, the lowest energy that is looked at, so no onset is given. A clear window, in which it stays under 1 just above the plasmon, is looked for only where the plasmon lies under 5 eV.", "At 633 nm, depending on the polarisation, it reflects 77% across c and 70% along c, a contrast of 8 points by the unrounded values.", "The absorption of a small sphere of it in water has no strong, clear peak between 0.5 and 5 eV, but rises to 68 μm² per μm³ by 5 eV. The sphere's plasmon needs ε₁ near −3.5 and a small ε₂.", "From 5.26 eV to 5.40 eV, ε₁ is negative for one polarisation and positive for another. But to count as hyperbolic it has to be larger in size than ε₂ in both, and no such range is 0.05 eV wide. Within that stretch it comes nearest at 5.36 eV, where ε is −1.9 + 7.1i across c and 0.31 + 8.4i along c."]}, "run_times": {"this_property": ["r²SCAN single point with independent-particle optics (9 atoms, 432 k-points, 132 bands, k·p interpolation between the k-points): 2.1 min on 4 vCPUs (Intel Xeon)."]}}